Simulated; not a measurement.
{"formula": "HgScCl3", "space_group": "R-3", "property": "band gap", "method": {"name": "HSE06, without phonons or spin–orbit coupling, but for the values that name the coupling", "program": "dft", "known_error": "In our tests on 150 semiconductors to which it gave 1 to 4 eV, HSE06 missed the measured gap by 0.3 eV on average, and was up to about 1 eV too narrow in ionic ones."}, "notes": ["The change that spin–orbit coupling makes to the gap is from HSE06 made self-consistent with it.", "Coordinates of k are in the reciprocal axes of the conventional cell."], "values": {"band_gap_eV": 1.47, "gap_type": "indirect", "valence_top_at": "Γ", "conduction_bottom_at": "zone-boundary point k = (0.5, 0, 0.5)", "least_direct_gap_eV": 1.95, "least_direct_gap_at": "Γ", "band_gap_with_spin_orbit_eV": 1.48, "least_direct_gap_with_spin_orbit_eV": 1.96}, "structure": {"cell": {"a": 6.301, "c": 26.644}, "sites": [["Hg", "6c", 0, 0, 0.1631], ["Sc", "6c", 0, 0, 0.3331], ["Cl", "18f", 0.0008, 0.3556, 0.0534]], "relaxed_in": "r²SCAN+rVV10", "starting_structure": "a calculated one from the Alexandria database"}, "ground_state": {"method": "r²SCAN+rVV10", "program": "dft", "energy_above_hull_meV_per_atom": 91, "band_gap_eV": 1.01, "band_gap_with_spin_orbit_eV": 1.02, "magnetic_order": "none"}, "run_times": {"this_property": ["HSE06 single point with band energies, 2 runs (10 atoms): 11 s (16 k-points, bands at 1 k-point) and 21 s (49 k-points, bands at 4 k-points) on 16 vCPUs (Intel Xeon).", "HSE06+SOC single point with band energies (10 atoms, 16 k-points, bands at 1 k-point): 66 s on 16 vCPUs (Intel Xeon).", "Together these used 26 vCPU-minutes."]}}